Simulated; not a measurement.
{"series": "Ions by the loss of Me from AlMe₃₋ₙFₙ, in the gas", "what_changes": "the number of Me ligands that F replaces, n", "about": "These values are gathered from the members' own records, and the series may have further members that aren't given here. A pair of members is compared in the methods that have both. The methods disagree on it if two put it in opposite orders, each by more than any stated margin, and it's otherwise too close to tell if one is within that margin. Signs are counted likewise. A percentage is null where the mean size is within the margin. Agreement between methods doesn't show that they're right.", "quantities": [{"quantity": "the threshold at 0 K of dissociative attachment, with the electron on what is lost, in eV", "methods_and_checks": ["A threshold is the least energy that an electron has to bring for the parts at rest, with no barrier or resonance calculated, and a negative one means that the step gives out energy. Single points in PySCF, in a triple-zeta basis with diffuse functions (quadruple zeta for CCSD(T)), on ωB97X-D3(BJ) structures, with a shared spin–orbit shift and, unless the value is vertical, zero-point energy. A member may never have been made. Each ion has the lowest form that any start reached. Other isomers weren't searched for, and may lie lower. Thresholds of attachment aren't checked against measurements."], "members": [{"member": "e⁻ + AlMe3 → AlMe2 + CH3⁻", "ωB97M-V": 3.58, "PBE0-D3(BJ)": 3.45, "r²SCAN-D4": 3.38, "B2GP-PLYP-D3(BJ)": 3.49, "CCSD(T)": 3.49}, {"member": "e⁻ + AlMe2F → AlMeF + CH3⁻", "ωB97M-V": 3.6, "PBE0-D3(BJ)": 3.49, "r²SCAN-D4": 3.41, "B2GP-PLYP-D3(BJ)": 3.53, "CCSD(T)": 3.51}, {"member": "e⁻ + AlMeF2 → AlF2 + CH3⁻", "ωB97M-V": 3.68, "PBE0-D3(BJ)": 3.57, "r²SCAN-D4": 3.48, "B2GP-PLYP-D3(BJ)": 3.6, "CCSD(T)": 3.57}], "agreement": {"margin": 0.05, "all methods": {"on_each_member's_sign": {"agree": 3, "disagree": 0}, "on_each_pair's_order": {"agree": 2, "disagree": 0, "too_close_to_tell": 1}}, "PBE0-D3(BJ) against ωB97M-V": {"on_each_member's_sign": {"agree": 3, "disagree": 0}, "on_each_pair's_order": {"agree": 2, "disagree": 0, "too_close_to_tell": 1}, "mean_difference": -0.117, "mean_absolute_difference_as_percent_of_the_mean_size": 3.2, "mean_absolute_difference_in_changes_between_members_as_percent_of_their_mean_size": 20.0}, "r²SCAN-D4 against ωB97M-V": {"on_each_member's_sign": {"agree": 3, "disagree": 0}, "on_each_pair's_order": {"agree": 2, "disagree": 0, "too_close_to_tell": 1}, "mean_difference": -0.197, "mean_absolute_difference_as_percent_of_the_mean_size": 5.4, "mean_absolute_difference_in_changes_between_members_as_percent_of_their_mean_size": 10.0}, "B2GP-PLYP-D3(BJ) against ωB97M-V": {"on_each_member's_sign": {"agree": 3, "disagree": 0}, "on_each_pair's_order": {"agree": 2, "disagree": 0, "too_close_to_tell": 1}, "mean_difference": -0.08, "mean_absolute_difference_as_percent_of_the_mean_size": 2.2, "mean_absolute_difference_in_changes_between_members_as_percent_of_their_mean_size": 20.0}, "CCSD(T) against ωB97M-V": {"on_each_member's_sign": {"agree": 3, "disagree": 0}, "on_each_pair's_order": {"agree": 2, "disagree": 0, "too_close_to_tell": 1}, "mean_difference": -0.0967, "mean_absolute_difference_as_percent_of_the_mean_size": 2.7, "mean_absolute_difference_in_changes_between_members_as_percent_of_their_mean_size": 20.0}}}, {"quantity": "the threshold at 0 K of dissociative ionisation, in eV", "methods_and_checks": ["A threshold is the least energy that an electron has to bring for the parts at rest, with no barrier or resonance calculated, and a negative one means that the step gives out energy. Single points in PySCF, in a triple-zeta basis with diffuse functions (quadruple zeta for CCSD(T)), on ωB97X-D3(BJ) structures, with a shared spin–orbit shift and, unless the value is vertical, zero-point energy. A member may never have been made. Each ion has the lowest form that any start reached. Other isomers weren't searched for, and may lie lower. The check that follows covers only the members that are marked as within it. On 16 measured thresholds of dissociative ionisation (of halomethanes, three hydrides and three carbonyls), ωB97M-V is off by a mean of 0.25 eV (2.1%), which passes the limit of 3% that was set beforehand, as do its trends."], "members": [{"member": "e⁻ + AlMe3 → AlMe2⁺ + CH3 + 2 e⁻", "ωB97M-V": 9.62, "PBE0-D3(BJ)": 9.58, "r²SCAN-D4": 9.51, "B2GP-PLYP-D3(BJ)": 9.55, "CCSD(T)": 9.71}, {"member": "e⁻ + AlMeF2 → AlF2⁺ + CH3 + 2 e⁻", "ωB97M-V": 12.3, "PBE0-D3(BJ)": 12.29, "r²SCAN-D4": 12.15, "B2GP-PLYP-D3(BJ)": 12.22, "CCSD(T)": 12.26}], "agreement": {"margin": 0.05, "all methods": {"on_each_member's_sign": {"agree": 2, "disagree": 0}, "on_each_pair's_order": {"agree": 1, "disagree": 0}}, "PBE0-D3(BJ) against ωB97M-V": {"on_each_member's_sign": {"agree": 2, "disagree": 0}, "on_each_pair's_order": {"agree": 1, "disagree": 0}, "mean_difference": -0.025, "mean_absolute_difference_as_percent_of_the_mean_size": 0.2, "mean_absolute_difference_in_changes_between_members_as_percent_of_their_mean_size": 1.1}, "r²SCAN-D4 against ωB97M-V": {"on_each_member's_sign": {"agree": 2, "disagree": 0}, "on_each_pair's_order": {"agree": 1, "disagree": 0}, "mean_difference": -0.13, "mean_absolute_difference_as_percent_of_the_mean_size": 1.2, "mean_absolute_difference_in_changes_between_members_as_percent_of_their_mean_size": 1.5}, "B2GP-PLYP-D3(BJ) against ωB97M-V": {"on_each_member's_sign": {"agree": 2, "disagree": 0}, "on_each_pair's_order": {"agree": 1, "disagree": 0}, "mean_difference": -0.075, "mean_absolute_difference_as_percent_of_the_mean_size": 0.7, "mean_absolute_difference_in_changes_between_members_as_percent_of_their_mean_size": 0.4}, "CCSD(T) against ωB97M-V": {"on_each_member's_sign": {"agree": 2, "disagree": 0}, "on_each_pair's_order": {"agree": 1, "disagree": 0}, "mean_difference": 0.025, "mean_absolute_difference_as_percent_of_the_mean_size": 0.6, "mean_absolute_difference_in_changes_between_members_as_percent_of_their_mean_size": 4.9}}}, {"quantity": "the threshold at 0 K of dissociative attachment, with the electron on what remains, in eV", "methods_and_checks": ["A threshold is the least energy that an electron has to bring for the parts at rest, with no barrier or resonance calculated, and a negative one means that the step gives out energy. Single points in PySCF, in a triple-zeta basis with diffuse functions (quadruple zeta for CCSD(T)), on ωB97X-D3(BJ) structures, with a shared spin–orbit shift and, unless the value is vertical, zero-point energy. A member may never have been made. Each ion has the lowest form that any start reached. Other isomers weren't searched for, and may lie lower. Thresholds of attachment aren't checked against measurements."], "members": [{"member": "e⁻ + AlMe3 → AlMe2⁻ + CH3", "ωB97M-V": 2.7, "PBE0-D3(BJ)": 2.61, "r²SCAN-D4": 2.53, "B2GP-PLYP-D3(BJ)": 2.64, "CCSD(T)": 2.55}, {"member": "e⁻ + AlMeF2 → AlF2⁻ + CH3", "ωB97M-V": 1.65, "PBE0-D3(BJ)": 1.6, "r²SCAN-D4": 1.57, "B2GP-PLYP-D3(BJ)": 1.67, "CCSD(T)": 1.63}], "agreement": {"margin": 0.05, "all methods": {"on_each_member's_sign": {"agree": 2, "disagree": 0}, "on_each_pair's_order": {"agree": 1, "disagree": 0}}, "PBE0-D3(BJ) against ωB97M-V": {"on_each_member's_sign": {"agree": 2, "disagree": 0}, "on_each_pair's_order": {"agree": 1, "disagree": 0}, "mean_difference": -0.07, "mean_absolute_difference_as_percent_of_the_mean_size": 3.2, "mean_absolute_difference_in_changes_between_members_as_percent_of_their_mean_size": 3.8}, "r²SCAN-D4 against ωB97M-V": {"on_each_member's_sign": {"agree": 2, "disagree": 0}, "on_each_pair's_order": {"agree": 1, "disagree": 0}, "mean_difference": -0.125, "mean_absolute_difference_as_percent_of_the_mean_size": 5.7, "mean_absolute_difference_in_changes_between_members_as_percent_of_their_mean_size": 8.6}, "B2GP-PLYP-D3(BJ) against ωB97M-V": {"on_each_member's_sign": {"agree": 2, "disagree": 0}, "on_each_pair's_order": {"agree": 1, "disagree": 0}, "mean_difference": -0.02, "mean_absolute_difference_as_percent_of_the_mean_size": 1.8, "mean_absolute_difference_in_changes_between_members_as_percent_of_their_mean_size": 7.6}, "CCSD(T) against ωB97M-V": {"on_each_member's_sign": {"agree": 2, "disagree": 0}, "on_each_pair's_order": {"agree": 1, "disagree": 0}, "mean_difference": -0.085, "mean_absolute_difference_as_percent_of_the_mean_size": 3.9, "mean_absolute_difference_in_changes_between_members_as_percent_of_their_mean_size": 12.4}}}]}